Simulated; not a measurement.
{"formula": "WC", "space_group": "P-6m2", "property": "sound speeds, the Debye temperature, and rough estimates of the thermal conductivity", "method": {"name": "Christoffel's equation for sound, starting from the crystal as relaxed in optB88-vdW", "program": "VASP 6.6.1", "run_in": "optB88-vdW", "by_quantity": ["Debye temperature, longitudinal speed of sound, transverse speed of sound: optB88-vdW, from the elastic constants"], "in_general": "The elastic constants, from strained cells in the ground state's own method, give the speeds and the Debye temperature. Cahill's model gives the conductivity of a glass, and Slack's formula a rough one for the crystal, with no scattering calculated and the anharmonicity guessed from Poisson's ratio. In our test on 51 measured crystals, with r²SCAN's elastic constants, Slack's was typically off by a factor of 2.6, either way. The ground state's own program gives the stresses. Our own scripts fit the elastic constants to them, and apply the published formulas."}, "values": {"longitudinal_sound_speed_of_a_polycrystal_in_km/s": 6.98, "shear_sound_speed_of_a_polycrystal_in_km/s": 4.23, "Debye_mean_of_the_sound_speeds_in_km/s": 4.66, "highest_sound_speed_in_any_direction_in_km/s": 7.79, "lowest_sound_speed_in_any_direction_in_km/s": 3.87, "acoustic_impedance_of_a_polycrystal_in_MRayl": 107.5, "Debye_temperature_from_the_elastic_constants_in_K": 632, "least_lattice_thermal_conductivity_at_300_K_by_Cahill's_model_in_W/(m_K)": 1.4, "lattice_thermal_conductivity_at_300_K_by_Slack's_formula_in_W/(m_K)": null}, "structure": {"cell": {"a": 2.925, "c": 2.851}, "sites": [["W", "1a", 0, 0, 0], ["C", "1d", "1/3", "2/3", 0.5]], "relaxed_in": "optB88-vdW", "starting_structure": "a measured one from the Crystallography Open Database"}, "notes_on_the_results": {"notes": ["Sound, from the elastic constants by VASP's optB88-vdW: in a polycrystal 6.98 km/s lengthwise and 4.23 in shear, from a bulk modulus of 383 GPa, a shear modulus of 276 GPa and a density of 15.39 g/cm³. Its acoustic impedance is 107.5 MRayl.", "The three waves' speeds in km/s are 6.70, 4.37 and 3.87 along a; 7.79, 4.37 and 4.37 along c. Over all directions they range from 3.87 to 7.79.", "Debye temperature: 632 K, from a mean speed of 4.66 km/s, which is over the single crystal's directions and weights the slowest waves most.", "Cahill's model gives 1.40 W/(m K) at 300 K for the conductivity that its lattice would have as a glass, which is roughly the least that it could have.", "In optB88-vdW it is a metal, whose electrons carry and scatter heat, so Slack's estimate is left out."]}, "run_times": {"this_calculation": ["The learned potential PET-OMat, finite-difference Hessian to precondition DFT's relaxation, 4 runs (2 atoms): 1 to 8 s each on 4 vCPUs (Intel Xeon), summing to 18 s.", "VASP, optB88-vdW relaxation in a fixed cell for the elastic constants, 4 runs (2 atoms, 22,736 k-points): from 58 s (1 step) to 15 min (3 steps) on 16 vCPUs, summing to 27 min.", "Together these used 7.3 vCPU-hours."]}}